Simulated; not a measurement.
{"material": "Al0.67Sc0.33N with Si on 6.25% of the cation sites and compensating vacancies on 2.08% of the cation sites, stress-free", "series": ["Wurtzites with 3 Si on cation sites and 1 cation vacancy, in a cell of 48 formula units, stress-free: the host changes", "Al0.67Sc0.33N with 3 X on cation sites and 1 cation vacancy, in a cell of 48 formula units, stress-free: the element X changes", "Al0.67Sc0.33N with 3n Si on cation sites and n cation vacancies, in a cell of 48 formula units, stress-free: the number n changes"], "method": "Plane-wave PAW DFT in our DFT code, with static nuclei, in a neutral periodic cell of 48 formula units, Al28Sc16Si3N48. Structures were searched with the learned potential PET-MAD, which also proposed the steps, and relaxed on r²SCAN+rVV10's forces at the k-point (¼, ¼, ¼). Values in r²SCAN, PBEsol and LDA are each relaxed again in that functional, on its own lattice, and HSE06's are single points on the r²SCAN+rVV10 structures. Energies, gaps and charges are taken on four k-points that include Γ, after a search for lower electronic states, which also tries spin in the main method, and in the others if the gap is narrow. A gap is between the last filled and the first empty level there, a defect's included. The smooth cutoff is centred at 570 eV, or 510 eV in HSE06. The cell's size and c/a are free, and it keeps its hexagonal or cubic shape. The cations are in one fixed quasi-random arrangement. Coordinations are Hoppe's effective ones, with their weighted bond lengths. PET-MAD tried each compensating vacancy or guest anion on each site in turn, separately in each stress-free phase. The layered structure is the wurtzite's own cell, relaxed with each column's mean buckling held at zero, so it needn't be a minimum. Rock salt and zinc blende have a quasi-random arrangement of their own. Two cells' levels are lined up by the mean electrostatic potential at their N atoms. There is no vibrational, surface or interface energy.", "known_errors": ["The checks against measurements give mean differences, for r²SCAN+rVV10 unless another method is named. Our marks were set beforehand. A value's is in brackets, and changes between compositions or stresses have to be within 50% of their size, with 80% going the right way.", "The lattice constant a, against AlScN and GaScN films: 0.8% off on 13 values (mark 1%); the changes are 31% off; 9 of 9 go the right way. This met our marks.", "The ratio c/a, against AlScN, AlBN, GaScN and ZnMgO films: 0.9% off on 20 values (mark 1.5%); the changes are 33% off; 12 of 12 go the right way. This met our marks.", "The HSE06 gap, against AlScN, AlBN, AlYN and ZnMgO films: 12% off on 13 values (mark 10%); the changes are 39% off; 7 of 8 go the right way. This missed our marks.", "The dopant's share past which rock salt is lower than wurtzite, against where it first appears in films: 33% off on 4 values (mark 25%). This missed our marks. It's 49% against 35 to 40% in AlScN, 37% against 58% in ZnMgO, and 19% against 30% in AlCrN.", "Other dopants weren't checked, nor the effects of vacancies or strain.", "VASP's r²SCAN+rVV10 differs by 1% on 7 energies (of 339 meV per formula unit on average).", "In undoped crystals, on 33 energies (of 350 meV per formula unit on average), the differences from the RPA are 3% for r²SCAN+rVV10, 5% for r²SCAN, 9% for PBEsol, 6% for LDA and 4% for HSE06.", "A doped cell's stress-free phases are searched twice, the second time harder. So a lower form may remain.", "Another quasi-random arrangement of the dopants changed 36 energies between phases by 5% on average, and 27 meV per formula unit at most."], "energy_over_the_wurtzite_phase_meV_per_formula_unit": {"layered hexagonal (held flat)": {"r²SCAN+rVV10": 109.7, "r²SCAN": 120.7, "PBEsol": 71.9, "LDA": 62.3, "HSE06": 109.4, "methods_agree_on_the_sign": "yes"}, "rock salt": {"r²SCAN+rVV10": 132.1, "r²SCAN": 177.5, "PBEsol": 52.7, "LDA": 28.8, "HSE06": 140.9, "methods_agree_on_the_sign": "yes"}, "zinc blende": {"r²SCAN+rVV10": 101.4, "r²SCAN": 99.9, "PBEsol": 96.4, "LDA": 100.5, "HSE06": 104.5, "methods_agree_on_the_sign": "yes"}}, "lowest_of_these": {"r²SCAN+rVV10": "wurtzite", "r²SCAN": "wurtzite", "PBEsol": "wurtzite", "LDA": "wurtzite", "HSE06": "wurtzite"}, "changes": {"from": "AlN with Sc on 33.3% of the cation sites, stress-free", "the layered hexagonal (held flat) phase's energy over the wurtzite phase's, in meV per formula unit": {"r²SCAN+rVV10": 34.1, "r²SCAN": 34.4, "PBEsol": 31.2, "LDA": 31.3, "HSE06": 35.3, "methods_agree_on_the_sign": "yes"}, "the rock salt phase's energy over the wurtzite phase's, in meV per formula unit": {"r²SCAN+rVV10": 30.2, "r²SCAN": 30.1, "PBEsol": 26.3, "LDA": 25.5, "HSE06": 31.9, "methods_agree_on_the_sign": "yes"}, "the zinc blende phase's energy over the wurtzite phase's, in meV per formula unit": {"r²SCAN+rVV10": -2.2, "r²SCAN": -2.2, "PBEsol": -2.5, "LDA": -2.7, "HSE06": -2.4, "methods_agree_on_the_sign": "yes"}, "the wurtzite phase's gap, in eV": {"r²SCAN+rVV10": -0.83, "r²SCAN": -0.85, "PBEsol": -0.72, "LDA": -0.71, "HSE06": -0.88, "methods_agree_on_the_sign": "yes"}, "the wurtzite phase's last filled and first empty levels, in eV": {"HSE06": [0.87, 0.0]}}, "phases": {"wurtzite": {"search": "PET-MAD relaxed 91 starts, of which 91 kept this phase, and r²SCAN+rVV10 refined 10.", "r²SCAN+rVV10": {"a_A": 3.247, "c_A": 5.016, "c_over_a": 1.545, "mean_u": 0.3948, "least_and_most_buckling_of_a_column_A": [0.04, 0.73], "volume_per_cation_site_A3": 22.9, "by_element": {"Al": {"coordination": 3.9, "bond_A": 1.902, "bader_charge_e": 2.49}, "Sc": {"coordination": 4.0, "bond_A": 2.077, "bader_charge_e": 1.88}, "Si": {"coordination": 3.9, "bond_A": 1.768, "bader_charge_e": 3.14}, "N": {"coordination": 3.6, "bond_A": 1.925, "bader_charge_e": -2.28}}}, "r²SCAN": {"a_A": 3.249, "c_A": 5.035}, "PBEsol": {"a_A": 3.252, "c_A": 5.003}, "LDA": {"a_A": 3.23, "c_A": 4.947}, "gap_eV": {"r²SCAN+rVV10": 2.87, "r²SCAN": 2.9, "PBEsol": 2.47, "LDA": 2.43, "HSE06": 3.7}, "lowest_sites_found": [{"what": "cation vacancy", "bonded_sites": ["N", "N", "N", "N"], "nearest_dopant_A": 3.1}]}, "layered hexagonal (held flat)": {"r²SCAN+rVV10": {"a_A": 3.411, "c_A": 4.301, "c_over_a": 1.261, "mean_u": 0.5, "least_and_most_buckling_of_a_column_A": [0.0, 0.0], "volume_per_cation_site_A3": 21.67, "by_element": {"Al": {"coordination": 4.4, "bond_A": 1.968, "bader_charge_e": 2.51}, "Sc": {"coordination": 4.8, "bond_A": 2.103, "bader_charge_e": 1.88}, "Si": {"coordination": 3.7, "bond_A": 1.799, "bader_charge_e": 3.11}, "N": {"coordination": 4.2, "bond_A": 1.989, "bader_charge_e": -2.28}}}, "r²SCAN": {"a_A": 3.415, "c_A": 4.309}, "PBEsol": {"a_A": 3.418, "c_A": 4.283}, "LDA": {"a_A": 3.392, "c_A": 4.243}, "gap_eV": {"r²SCAN+rVV10": 1.78, "r²SCAN": 1.8, "PBEsol": 1.4, "LDA": 1.34, "HSE06": 2.62}, "last_filled_and_first_empty_levels'_shifts_from_the_wurtzite_phase_eV": {"HSE06": [0.57, -0.52]}}, "rock salt": {"search": "PET-MAD relaxed 91 starts, of which 91 kept this phase, and r²SCAN+rVV10 refined 18.", "r²SCAN+rVV10": {"a_A": 4.205, "volume_per_cation_site_A3": 18.59, "by_element": {"Al": {"coordination": 5.8, "bond_A": 2.061, "bader_charge_e": 2.52}, "Sc": {"coordination": 5.8, "bond_A": 2.159, "bader_charge_e": 1.89}, "Si": {"coordination": 5.5, "bond_A": 1.935, "bader_charge_e": 3.09}, "N": {"coordination": 5.5, "bond_A": 2.077, "bader_charge_e": -2.3}}}, "r²SCAN": {"a_A": 4.211}, "PBEsol": {"a_A": 4.203}, "LDA": {"a_A": 4.168}, "gap_eV": {"r²SCAN+rVV10": 1.72, "r²SCAN": 1.75, "PBEsol": 1.24, "LDA": 1.16, "HSE06": 2.54}, "last_filled_and_first_empty_levels'_shifts_from_the_wurtzite_phase_eV": {"HSE06": [0.24, -0.92]}, "lowest_sites_found": [{"what": "cation vacancy", "bonded_sites": ["N", "N", "N", "N", "N", "N"], "nearest_dopant_A": 3.0}]}, "zinc blende": {"search": "PET-MAD relaxed 91 starts, of which 91 kept this phase, and r²SCAN+rVV10 refined 8.", "r²SCAN+rVV10": {"a_A": 4.523, "volume_per_cation_site_A3": 23.13, "by_element": {"Al": {"coordination": 4.0, "bond_A": 1.906, "bader_charge_e": 2.48}, "Sc": {"coordination": 3.9, "bond_A": 2.071, "bader_charge_e": 1.87}, "Si": {"coordination": 3.9, "bond_A": 1.768, "bader_charge_e": 3.13}, "N": {"coordination": 3.6, "bond_A": 1.928, "bader_charge_e": -2.27}}}, "r²SCAN": {"a_A": 4.53}, "PBEsol": {"a_A": 4.525}, "LDA": {"a_A": 4.488}, "gap_eV": {"r²SCAN+rVV10": 2.25, "r²SCAN": 2.28, "PBEsol": 1.85, "LDA": 1.85, "HSE06": 2.93}, "last_filled_and_first_empty_levels'_shifts_from_the_wurtzite_phase_eV": {"HSE06": [0.14, -0.64]}, "lowest_sites_found": [{"what": "cation vacancy", "bonded_sites": ["N", "N", "N", "N"], "nearest_dopant_A": 3.2}]}}, "r²SCAN+rVV10_structure_of_the_wurtzite_phase": {"cell_A": [[9.74, 0.0, 0.0], [0.0, 11.247, 0.0], [0.0, 0.0, 10.032]], "fractional_positions": {"Al": "0.9987 0.0100 0.0021; 0.1667 0.2445 0.0018; 0.9982 0.1611 0.2521; 0.9935 0.0074 0.5064; 0.1553 0.2532 0.5016; 0.9958 0.1725 0.7532; 0.1641 0.4124 0.7547; 0.1539 0.9217 0.2596; 0.9922 0.4927 0.5041; 0.9923 0.6681 0.7479; 0.1596 0.9202 0.7515; 0.3337 0.1635 0.2604; 0.5097 0.2480 0.4990; 0.3426 0.5002 0.0133; 0.5029 0.7472 0.9961; 0.5125 0.9175 0.2588; 0.5143 0.7506 0.5069; 0.5071 0.9122 0.7468; 0.8310 0.2465 0.9990; 0.6694 0.1569 0.2573; 0.6758 0.9990 0.5050; 0.8322 0.2510 0.5029; 0.6717 0.1654 0.7498; 0.8405 0.9182 0.2616; 0.6781 0.4997 0.5097; 0.8298 0.7515 0.5051; 0.6763 0.6677 0.7476; 0.8393 0.9213 0.7490", "Sc": "0.1628 0.4121 0.2380; 0.9956 0.4986 0.9892; 0.1583 0.7551 0.0007; 0.1594 0.7522 0.4939; 0.3362 0.0003 0.0083; 0.5009 0.2582 0.0095; 0.3372 0.9962 0.4841; 0.3281 0.1612 0.7364; 0.5040 0.4144 0.7228; 0.3375 0.6750 0.2409; 0.3399 0.4930 0.4756; 0.3330 0.6675 0.7462; 0.6701 0.0027 0.9993; 0.8230 0.4128 0.2470; 0.8296 0.7536 0.9991; 0.6663 0.6621 0.2504", "Si": "0.9920 0.6696 0.2614; 0.8315 0.4166 0.7519; 0.6572 0.5021 0.9921", "N": "0.9970 0.0009 0.1936; 0.1656 0.2284 0.1908; 0.9930 0.1678 0.4441; 0.1455 0.4116 0.4444; 0.9983 0.0097 0.6950; 0.1472 0.2564 0.6905; 0.9975 0.1743 0.9426; 0.1800 0.4100 0.9520; 0.9931 0.5258 0.1950; 0.1393 0.7543 0.2195; 0.9809 0.6553 0.4400; 0.1461 0.9271 0.4449; 0.9890 0.4938 0.7073; 0.1488 0.7560 0.7037; 0.9939 0.6665 0.9317; 0.1551 0.9294 0.9415; 0.3317 0.9897 0.2268; 0.5023 0.2102 0.2013; 0.3300 0.1826 0.4541; 0.5220 0.4118 0.4970; 0.3338 0.9786 0.6953; 0.5122 0.2340 0.6907; 0.3254 0.1706 0.9414; 0.5063 0.4366 0.9403; 0.3321 0.5024 0.2021; 0.5121 0.7666 0.1813; 0.3491 0.6797 0.4527; 0.5246 0.9093 0.4467; 0.3136 0.4949 0.6893; 0.5196 0.7502 0.6940; 0.3382 0.6644 0.9620; 0.5040 0.9038 0.9340; 0.6781 0.9935 0.2077; 0.8344 0.2359 0.1874; 0.6745 0.1627 0.4491; 0.8319 0.4134 0.4533; 0.6737 0.0005 0.6970; 0.8329 0.2631 0.6969; 0.6762 0.1739 0.9345; 0.8088 0.4134 0.9297; 0.6760 0.5040 0.1592; 0.8514 0.7549 0.2091; 0.6723 0.6622 0.4582; 0.8382 0.9159 0.4523; 0.6990 0.5060 0.6974; 0.8355 0.7549 0.6966; 0.6587 0.6534 0.9368; 0.8479 0.9251 0.9363"}}, "run_times": ["one phase's search with PET-MAD, and its r²SCAN+rVV10 relaxations in our DFT code, 6 runs (95 atoms): 395 to 1,304 s each on 8 vCPUs (AMD EPYC, Intel Xeon).", "one route's r²SCAN+rVV10 relaxations and elastic bands in our DFT code, with starts and steps from PET-MAD (95 atoms): 609 s on 8 vCPUs (AMD EPYC).", "r²SCAN+rVV10 single points in our DFT code, with a search for lower electronic states and Bader charges (95 atoms): 661 s on 8 vCPUs (AMD EPYC).", "the phases, bands and saddle relaxed again in r²SCAN, in our DFT code, with steps from PET-MAD (95 atoms): 499 s on 8 vCPUs (Intel Xeon).", "r²SCAN single points in our DFT code, with a search for lower electronic states (95 atoms): 268 s on 8 vCPUs (Intel Xeon).", "the phases, bands and saddle relaxed again in PBEsol, in our DFT code, with steps from PET-MAD (95 atoms): 764 s on 8 vCPUs (Intel Xeon).", "PBEsol single points in our DFT code, with a search for lower electronic states (95 atoms): 66 s on 8 vCPUs (Intel Xeon).", "the phases, bands and saddle relaxed again in LDA, in our DFT code, with steps from PET-MAD (95 atoms): 358 s on 8 vCPUs (Intel Xeon).", "LDA single points in our DFT code, with a search for lower electronic states (95 atoms): 190 s on 8 vCPUs (Intel Xeon).", "HSE06 single points in our DFT code, with a search for lower electronic states (95 atoms): 968 s on 16 vCPUs (Intel Xeon)."]}